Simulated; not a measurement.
{"formula": "La3Cu9Ga2", "space_group": "Immm", "property": "electric field gradients and quadrupole couplings", "method": {"name": "r²SCAN", "program": "dft", "known_error": "In our tests on 74 crystals, 83 quadrupole couplings of various elements lay typically 10% from the measured ones, and within 25% four times in five, though small ones can be far off."}, "notes": ["The gradients are for atoms at rest. Vzz is the tensor's principal value of largest size. A coupling is the size of eQVzz/h, for the isotope's tabulated quadrupole moment Q (Stone, IAEA, INDC(NDS)-0833, 2021). A site's number counts its element's sites in the structure's order."], "caution": "Some of these results are doubtful; see the notes after them.", "values": {"sites": {"La1": {"Vzz_1e21_V_per_m2": -1.04, "asymmetry": 0.75, "isotope": "139La", "quadrupole_coupling_size_MHz": 5.2, "highest_NQR_line_MHz": 1.05}, "La2": {"Vzz_1e21_V_per_m2": 3.41, "asymmetry": 0.4, "isotope": "139La", "quadrupole_coupling_size_MHz": 17.0, "highest_NQR_line_MHz": 3.58}, "Cu1": {"Vzz_1e21_V_per_m2": 0.84, "asymmetry": 0.6, "Vzz_axis": "along a", "isotope": "63Cu", "quadrupole_coupling_size_MHz": 4.45, "highest_NQR_line_MHz": 2.35}, "Cu2": {"Vzz_1e21_V_per_m2": 6.31, "asymmetry": 0.07, "Vzz_axis": "at 73° to its shortest bond (to Cu)", "isotope": "63Cu", "quadrupole_coupling_size_MHz": 33.6, "highest_NQR_line_MHz": 16.8}, "Cu3": {"Vzz_1e21_V_per_m2": -3.9, "asymmetry": 0.45, "Vzz_axis": "at 59° to its shortest bond (to Cu)", "isotope": "63Cu", "quadrupole_coupling_size_MHz": 20.8, "highest_NQR_line_MHz": 10.7}, "Ga": {"Vzz_1e21_V_per_m2": 5.35, "asymmetry": 0.68, "isotope": "69Ga", "quadrupole_coupling_size_MHz": 22.1, "highest_NQR_line_MHz": 11.9}}}, "structure": {"cell": {"a": 4.246, "b": 8.749, "c": 13.074}, "sites": [["La", "2a", 0, 0, 0], ["La", "4i", 0, 0, 0.2915], ["Cu", "2d", 0.5, 0, 0.5], ["Cu", "8l", 0, 0.2874, 0.1258], ["Cu", "8l", 0, 0.3515, 0.3385], ["Ga", "4h", 0, 0.1886, 0.5]], "relaxed_in": "r²SCAN", "starting_structure": "a calculated one from the Alexandria database"}, "ground_state": {"method": "r²SCAN", "program": "dft", "energy_above_hull_meV_per_atom": 70, "magnetic_order": "none"}, "notes_on_the_results": {"notes": ["At Cu1, a coarser mesh of k-points changes the gradient by 8%.", "By Löwdin's projections, Cu1's d orbitals hold 9.73 electrons, and dxy + dx²−y² − (dxz + dyz)/2 − dz² is +0.03, with z along the axis of Vzz; Cu2's d orbitals hold 9.73 electrons, and dxy + dx²−y² − (dxz + dyz)/2 − dz² is +0.01, with z along the axis of Vzz; Cu3's d orbitals hold 9.72 electrons, and dxy + dx²−y² − (dxz + dyz)/2 − dz² is 0.00, with z along the axis of Vzz. These counts move charge from anions to cations, so they compare only between sites with like neighbours, and to about 0.03 electron. A positive imbalance makes Vzz more positive, but uneven p orbitals, which aren't counted, often outweigh it.", "At La1, La2 and Ga, a coarser mesh of k-points may change the gradient by up to a quarter, or by 0.04 × 10²¹ V/m² where it is small."]}, "run_times": {"this_property": ["r²SCAN single point with electric field gradients, 2 runs (14 atoms): 33 s (400 k-points) and 50 s (864 k-points) on 16 vCPUs (Intel Xeon).", "r²SCAN single point (14 atoms, 400 k-points): 26 s on 16 vCPUs (Intel Xeon).", "Together these used 29 vCPU-minutes."]}}